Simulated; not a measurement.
{"formula": "Sr5Bi2Te2S6", "space_group": "P-3m1", "property": "relaxed structure and formation energy", "method": {"name": "r²SCAN+rVV10", "program": "dft", "known_error": "On layered crystals in our tests, it missed measured formation enthalpies by 0.08 eV per atom and volumes by 1.9% on average. Its competing phases and elements may have used any of our builds. Put on one zero, their energies agreed within 0.13 meV per atom in nine of ten, but about one magnetic run in fifty ended in another state."}, "notes": ["A learned potential took the relaxation's first steps, and DFT finished it. No distortion of lower symmetry was looked for, except any that an order of spins or orbitals brings, so the crystal may be unstable against one.", "The values with spin–orbit coupling rest on a further run, with no atom moved. All the others leave it out. In our tests on four compounds of Pb, formation energies lay 0.12 eV per atom below measured enthalpies on average without the coupling, and 0.03 below with it.", "The hull is built from a list of measured and predicted phases of these elements, in the same method. Most of those were relaxed by a learned potential and then loosely by DFT, which in a few left the potential's cell as it was.", "Without spin–orbit coupling, which lowers free atoms of Tl, Pb, Bi and Po, the cohesive energy is too high.", "A label such as Sr1 counts that element's sites, in the structure's order.", "Our list of phases has no other structure of this formula, so none was compared.", "Its two gaps alone don't show whether spin–orbit coupling has inverted the bands.", "Without spin–orbit coupling, the gap in r²SCAN+rVV10 of a compound of Pb, Bi or Po can be far wider than the real one, as it is in PbTe and Bi₂Te₃.", "With spin–orbit coupling a gap in r²SCAN+rVV10 is usually too narrow, unless the bands are inverted, so it needn't be nearer the real one than the gap without."], "values": {"formation_energy_eV_per_atom": -1.764, "energy_above_hull_meV_per_atom": 9, "cohesive_energy_eV_per_atom": 4.32, "band_gap_eV": 1.36, "gap_is_direct": true, "least_direct_gap_eV": 1.36, "density_g_per_cm3": 5.0, "volume_Å3_per_atom": 28.88, "magnetic_order": "none", "formation_energy_with_spin_orbit_eV_per_atom": -1.732, "band_gap_with_spin_orbit_eV": 0.47, "least_direct_gap_with_spin_orbit_eV": 0.47, "dimensions_of_bonding": 2, "is_polar": false, "nearest_neighbours_Å": {"Sr–S": 2.99, "Bi–Te": 3.03}, "neighbours": {"Sr1, Sr2 and Sr3": "6 S at 2.99 to 3.01 Å [SrS₆ octahedron]", "Bi": "3 Te at 3.03 Å and 3 S at 3.04 Å", "Te": "3 Bi at 3.03 Å", "S1 and S3": "6 Sr at 3.01 Å", "S2": "3 Sr at 2.99 Å and 3 Bi at 3.04 Å"}, "lowest_mixture_of_other_formulas": [{"formula": "SrS", "space_group": "Fm-3m", "share_of_atoms": 0.667, "formation_energy_eV_per_atom": -2.489, "structure_is_from": "the Materials Project"}, {"formula": "Bi2Te2S", "space_group": "R-3m", "share_of_atoms": 0.333, "formation_energy_eV_per_atom": -0.339, "structure_is_from": "the Materials Project"}], "energy_above_that_mixture_meV_per_atom": 9}, "structure": {"cell": {"a": 4.259, "c": 27.577}, "sites": [["Sr", "1a", 0, 0, 0], ["Sr", "2d", "1/3", "2/3", 0.1258], ["Sr", "2d", "1/3", "2/3", 0.7483], ["Bi", "2c", 0, 0, 0.3782], ["Te", "2d", "1/3", "2/3", 0.5577], ["S", "2c", 0, 0, 0.1887], ["S", "2d", "1/3", "2/3", 0.3132], ["S", "2d", "1/3", "2/3", 0.9371]], "relaxed_in": "r²SCAN+rVV10", "before_relaxation": {"source": "a calculated one, made by putting other elements into a structure from the Materials Project or the Crystallography Open Database and relaxing it with the learned potential PET-OMat", "space_group": "P-3m1", "cell": {"a": 4.318, "c": 27.786}, "sites": [["Sr", "1a", 0, 0, 0], ["Sr", "2d", "1/3", "2/3", 0.1249], ["Sr", "2d", "1/3", "2/3", 0.7502], ["Bi", "2c", 0, 0, 0.3749], ["Te", "2d", "1/3", "2/3", 0.5622], ["S", "2c", 0, 0, 0.1871], ["S", "2d", "1/3", "2/3", 0.3106], ["S", "2d", "1/3", "2/3", 0.9377]]}}, "notes_on_the_results": {"notes": ["Through their 6 S, Sr1 and Sr2 each share edges with 12 Sr, and corners with 6 Sr (Sr–S–Sr 180°). Through its 6 S, Sr3 shares edges with 9 Sr and 3 Bi, and corners with 3 Sr (Sr–S–Sr 180°) and 3 Bi. Through its 3 Te and 3 S, Bi shares edges with 3 Sr and 6 Bi, and corners with 3 Sr.", "The strongest bonds, judged by their lengths, form layers, and the shortest contact between those is Te–Te at 4.02 Å.", "The formation energy is relative to fcc Sr (ferromagnetic in r²SCAN+rVV10, unlike the real metal; the moments lower that metal by about 8 meV per Sr atom), rhombohedral Bi, trigonal Te and orthorhombic S₈.", "No moments survive from a start with parallel spins.", "The band gap is direct, at Γ."]}, "run_times": {"relaxation_and_ground_state": ["r²SCAN+rVV10 single point, 2 runs (15 atoms): 8 s (25 k-points) and 15 s (27 k-points, spin-polarised) on 4 vCPUs (AMD EPYC).", "r²SCAN+rVV10 relaxation, 2 runs (15 atoms): 11 s (144 k-points, 2 steps) and 13 s (27 k-points, 7 steps) on 16 vCPUs (AMD EPYC).", "r²SCAN+rVV10 single point with band energies (15 atoms, 27 k-points, bands at 26 k-points): 8 s on 16 vCPUs (AMD EPYC).", "r²SCAN+rVV10 single point with band energies (15 atoms, 27 k-points, bands at 6 k-points): 12 s on 4 vCPUs (AMD EPYC).", "r²SCAN+rVV10+SOC single point with band energies, 2 runs (15 atoms, 25 k-points): 10 s (bands at 9 k-points) and 12 s (with a search for the band edges over many further k-points) on 16 vCPUs (AMD EPYC).", "Together these used 17 vCPU-minutes."]}}